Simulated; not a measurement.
{"formula": "CsPuGeS3", "space_group": "P2_1/m", "property": "relaxed structure and formation energy", "method": {"name": "r²SCAN+rVV10", "program": "dft", "known_error": "On compounds of Pa to Cm in our tests, with or without rVV10, it missed over 50 measured formation enthalpies by 0.07 to 0.08 eV per atom and 147 volumes by 2.2% on average."}, "notes": ["A learned potential took the relaxation's first steps, and DFT finished it. No distortion of lower symmetry was looked for, except any that an order of spins or orbitals brings, so the crystal may be unstable against one.", "The values with spin–orbit coupling rest on a further run, with no atom moved and the spins started along c. All the others leave it out. With Pa to Cm we haven't tested the coupling's effect on the formation energy against measurement, and it can differ much between functionals and between programs.", "The hull is built from a list of measured and predicted phases of these elements, in the same method. Most of those were relaxed by a learned potential and then loosely by DFT, which in a few left the potential's cell as it was.", "In our tests the cohesive energies of Th to Cm missed by up to 1 eV per atom.", "The density takes Pu's mass number as 244.", "A label such as S1 counts that element's sites, in the structure's order.", "Our list of phases has no other structure of this formula, so none was compared.", "A partly filled 5f shell has several states in r²SCAN, and a calculation can end in one that is up to 0.1 eV per atom above the lowest, with another gap and another ranking of the magnetic orders.", "The moments on plutonium are the spins alone, without the orbital moment, which opposes the spin and is usually as large or larger. The real moments on plutonium, and their order, may be quite different, or they may vanish. With five 5f electrons plutonium's real moment is about 1 μB at most, and with six it is zero, so a larger spin here doesn't mean a larger real moment.", "Plutonium has no stable isotope, so this crystal is radioactive.", "Its two gaps alone don't show whether spin–orbit coupling has inverted the bands.", "With spin–orbit coupling a gap in r²SCAN+rVV10 is usually too narrow, unless the bands are inverted, so it needn't be nearer the real one than the gap without.", "r²SCAN+rVV10 can choose the wrong magnetic order, or give one to a crystal that really has none."], "caution": "Some of these results are doubtful; see the notes after them.", "values": {"formation_energy_eV_per_atom": -1.398, "energy_above_hull_meV_per_atom": 82, "cohesive_energy_eV_per_atom": 4.36, "band_gap_eV": 0.54, "gap_is_direct": false, "least_direct_gap_eV": 0.59, "density_g_per_cm3": 4.97, "volume_Å3_per_atom": 30.39, "magnetic_order": "ferromagnetic", "kind_of_order_is_decided_in_this_method": false, "net_moment_μB_per_formula_unit": 5.0, "formation_energy_with_spin_orbit_eV_per_atom": -1.384, "band_gap_with_spin_orbit_eV": 0.31, "dimensions_of_bonding": 3, "is_polar": false, "nearest_neighbours_Å": {"Ge–S": 2.3, "Pu–S": 2.76, "Cs–S": 3.5}, "neighbours": {"Cs": "7 S at 3.50 to 3.74 Å and 1 Ge at 3.57 Å", "Pu": "6 S (3 at 2.76 and 3 at 2.83 Å) [PuS₆ octahedron, angles 81 to 100°]", "Ge": "3 S (1 at 2.30 and 2 at 2.52 Å) [GeS₃ trigonal pyramid]", "S1": "1 Ge at 2.30 Å, 2 Pu at 2.83 Å and 2 Cs at 3.58 Å", "S2": "3 Pu at 2.76 Å and 2 Cs at 3.50 Å", "S3": "2 Ge at 2.52 Å (103° apart), 1 Pu at 2.83 Å and 3 Cs (1 at 3.63 and 2 at 3.74 Å)"}, "shortest_distances_of_other_pairs_Å": {"Ge–Ge": 2.96, "Pu–Ge": 3.69, "Cs–Cs": 3.95, "Pu–Pu": 3.95}, "lowest_mixture_of_other_formulas": [{"formula": "Cs2GeS3", "space_group": "C2/m", "share_of_atoms": 0.5, "formation_energy_eV_per_atom": -1.163, "structure_is_by_analogy": true}, {"formula": "Pu2S3", "space_group": "Pnma", "share_of_atoms": 0.417, "formation_energy_eV_per_atom": -2.157, "structure_is_by_analogy": true}, {"formula": "Ge", "share_of_atoms": 0.083}], "energy_above_that_mixture_meV_per_atom": 82}, "structure": {"cell": {"a": 8.769, "b": 3.948, "c": 11.202, "beta": 109.9}, "sites": [["Cs", "2e", 0.2447, 0.25, 0.2853], ["Pu", "2e", 0.6437, 0.25, 0.1558], ["Ge", "2e", 0.1287, 0.25, 0.5617], ["S", "2e", 0.1119, 0.25, 0.7621], ["S", "2e", 0.5896, 0.25, 0.898], ["S", "2e", 0.6844, 0.25, 0.4173]], "relaxed_in": "r²SCAN+rVV10", "before_relaxation": {"source": "a calculated one from the Alexandria database", "space_group": "P2_1/m", "cell": {"a": 8.885, "b": 4.031, "c": 11.173, "beta": 110.43}, "sites": [["Cs", "2e", 0.2399, 0.25, 0.2781], ["Pu", "2e", 0.6436, 0.25, 0.1536], ["Ge", "2e", 0.136, 0.25, 0.5687], ["S", "2e", 0.1217, 0.25, 0.7749], ["S", "2e", 0.5785, 0.25, 0.8969], ["S", "2e", 0.6837, 0.25, 0.4114]]}}, "notes_on_the_results": {"notes": ["Another state ties with parallel spins, which are shown by convention.", "Through its 6 S, Pu shares edges with 4 Pu and 2 Ge. Through its 3 S, Ge shares edges with 2 Pu, and corners with 2 Ge (Ge–S–Ge 103°). That count leaves out Cs.", "The formation energy is relative to bcc Cs, distorted δ-Pu (not its usual form, antiferromagnetic in r²SCAN+rVV10, unlike the real metal), diamond Ge and orthorhombic S₈.", "The magnetic order is undecided, since the lowest states are too close to rank with confidence.", "The gap depends on the order: in r²SCAN+rVV10 and on the same k-points, another state, with opposed spins and no net moment, has a gap that is 0.05 eV wider.", "The band gap runs from the top of the valence bands at the zone-boundary point k = (0, 0, 0.5) in the majority spin to the bottom of the conduction bands at Γ in the other. At their nearest, the two edges' k-points lie 0.30 Å⁻¹ apart. The least direct gap within one spin lies at the zone-boundary point k = (0, 0, 0.5). r²SCAN puts the filled 5f levels of plutonium too high and the empty ones too low, so the real gap may be much wider than r²SCAN's. Here k is in the reciprocal axes of the conventional cell.", "A run with spin–orbit coupling can settle in several states, so it was started both afresh and from the saved density of a run without the coupling. The start from the density gives the values with the coupling, since it ended 26 meV per Pu atom below the fresh start, which had a gap of 0.23 eV. These starts can't rule out a still lower state. Each run that read the density was on the DFT code, and its time includes a repeat of the run that saved it."]}, "run_times": {"relaxation_and_ground_state": ["The learned potential PET-OMat, first guess at the structure, which DFT may not use (12 atoms): 9 s on 4 vCPUs (AMD EPYC).", "r²SCAN+rVV10 single point (12 atoms, 30 k-points, spin-polarised): 2.5 min on 4 vCPUs (Intel Xeon).", "r²SCAN+rVV10 single point, 17 runs (spin-polarised): from 20 s (12 atoms, 48 k-points, light settings) to 9.8 min (48 atoms, 18 k-points, light settings) on 16 vCPUs, summing to 26 min.", "r²SCAN+rVV10 relaxation (12 atoms, 48 k-points, spin-polarised, 8 steps): 4.1 min on 16 vCPUs (Intel Xeon).", "r²SCAN+rVV10 single point with band energies, 3 runs (12 atoms, spin-polarised): from 49 s (40 k-points, bands at 16 k-points) to 2.0 min (120 k-points, bands at 118 k-points) on 16 vCPUs (Intel Xeon), summing to 4.5 min.", "r²SCAN+rVV10+SOC single point with band energies, 2 runs (12 atoms, 40 k-points): 6.4 min (bands at 16 k-points) and 20 min (with a search for the band edges over many further k-points) on 16 vCPUs (Intel Xeon).", "r²SCAN+rVV10+SOC single point with band energies, 2 runs (12 atoms, 40 k-points): 11 min (bands at 16 k-points) and 55 min (with a search for the band edges over many further k-points) on 4 vCPUs (Intel Xeon).", "Together these used 21 vCPU-hours."]}}